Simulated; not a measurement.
{"formula": "CeP2S6", "space_group": "P4_2/m", "property": "band gap", "method": {"name": "HSE06, without phonons or spin–orbit coupling, but for the values that name the coupling", "program": "dft", "known_error": "In our three tests on gaps that end in an empty f level, HSE06 without spin–orbit coupling lay 0 to 1.1 eV above the measured optical gap."}, "notes": ["The change that spin–orbit coupling makes to the gap is from HSE06 made self-consistent with it.", "The remaining notes are on the crystal's structure and ground state.", "r²SCAN leaves the 4f electron of trivalent Ce at the Fermi level, which can make an insulator a metal. A partly filled 4f shell has several states in r²SCAN, and a calculation can end in one that is up to 0.1 eV per atom above the lowest."], "caution": "The crystal's structure or ground state is in some doubt; see the notes after the results.", "structure": {"cell": {"a": 6.809, "c": 9.843}, "sites": [["Ce", "2e", 0, 0, 0.25], ["P", "4j", 0.0617, 0.347, 0], ["S", "4j", 0.1821, 0.8268, 0], ["S", "8k", 0.2215, 0.3209, 0.1707]], "relaxed_in": "r²SCAN+rVV10", "starting_structure": "a guess, made by putting other elements into another crystal's structure, and relaxing or resizing it with learned potentials"}, "values": {"band_gap_eV": 1.73, "gap_type": "indirect, but nearly direct", "valence_top_at": "R", "conduction_bottom_at": "M", "least_direct_gap_eV": 1.75, "least_direct_gap_at": "R", "band_gap_with_spin_orbit_eV": 1.63, "gap_type_with_spin_orbit": "direct", "conduction_bottom_with_spin_orbit_at": "R", "least_direct_gap_with_spin_orbit_eV": 1.63}, "ground_state": {"method": "r²SCAN+rVV10", "program": "dft", "energy_above_hull_meV_per_atom": 21, "band_gap_eV": 1.0, "magnetic_order": "none"}, "notes_on_the_results": {"notes": ["The remaining notes are on the crystal's structure and ground state.", "Its Ce comes out tetravalent, with no moment, which is doubtful in a compound without N, O, F or Cl: in our tests Ce was trivalent in all 30 such compounds that had a gap and a measured structure, though most of their formulas ask for that. So the real crystal, if it exists, may have moments on Ce, and then a narrower gap or none, whatever the method's usual error."]}, "run_times": {"this_property": ["HSE06 single point (18 atoms, 32 k-points): 53 s on 16 vCPUs (AMD EPYC).", "r²SCAN+SOC single point with band energies (18 atoms, 18 k-points, with a search for the band edges over many further k-points): 20 s on 16 vCPUs (Intel Xeon).", "HSE06 single point with band energies (18 atoms, 8 k-points, bands at 3 k-points): 64 s on 16 vCPUs (Intel Xeon).", "HSE06+SOC single point with band energies (18 atoms, 8 k-points, bands at 2 k-points): 10 min on 16 vCPUs (Intel Xeon).", "r²SCAN single point, 2 runs (18 atoms): 11 s (96 k-points) and 19 s (36 k-points) on 4 vCPUs.", "r²SCAN single point with band energies (18 atoms, 36 k-points, bands at 38 k-points): 26 s on 16 vCPUs (Intel Xeon).", "r²SCAN single point with band energies (18 atoms, 36 k-points, bands at 18 k-points): 11 s on 4 vCPUs (AMD EPYC).", "Together these used 3.5 vCPU-hours."]}}